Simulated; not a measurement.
{"formula": "Na2Zn3(SeO3)4", "space_group": "C2/c", "property": "the gap, split-off energies, and Rashba and valley splittings of an insulator", "method": {"name": "a study of the band edges with spin–orbit coupling, starting from the crystal as relaxed in r²SCAN", "program": "dft", "settings": {"functional": "r2SCAN"}, "run_in": "r²SCAN with spin–orbit coupling", "as_run": ["The DFT code calculated the crystal again in r²SCAN with spin–orbit coupling, self-consistently and with no atom moved."], "in_general": "The DFT code finds the band edges self-consistently with spin–orbit coupling, on the ground state's structure. A Rashba or other linear coefficient is half the slope at which the spins' branches part, from where time reversal joins them. In r²SCAN, split-off energies lie typically 5% under the measurements in Carrier and Wei (arXiv:cond-mat/0403409). One giant Rashba splitting matches Sakano's photoemission (arXiv:1205.3005). The gaps are too narrow. The DFT code gives the levels and spins. Our own scripts take their differences and slopes, and take the crystal field out of a split-off energy by Hopfield's model."}, "notes": ["The DFT code calculated the crystal again in r²SCAN with spin–orbit coupling, self-consistently and with no atom moved.", "The crystal has an inversion, which with time reversal keeps every level twofold, so no band's spins are split."], "values": {"band_gap_with_spin–orbit_coupling_in_r²SCAN_in_eV": 4.09, "split-off_energy_of_the_valence_edge_in_r²SCAN_in_eV": null, "spin_splitting_at_the_valence_edge_in_r²SCAN_in_meV": 0, "linear_coefficient_of_the_valence_edge's_spin_splitting_in_r²SCAN_in_eV_Å": 0, "share_of_Rashba's_pattern_in_the_valence_edge's_spins_in_r²SCAN_in_%": 0, "share_of_the_valence_edge's_spins_on_one_axis_in_r²SCAN_in_%": null, "overall_share_of_the_valence_edge's_spins_on_one_axis_in_r²SCAN_in_%": null, "split-off_energy_of_the_conduction_edge_in_r²SCAN_in_eV": null, "spin_splitting_at_the_conduction_edge_in_r²SCAN_in_meV": 0, "linear_coefficient_of_the_conduction_edge's_spin_splitting_in_r²SCAN_in_eV_Å": 0, "share_of_Rashba's_pattern_in_the_conduction_edge's_spins_in_r²SCAN_in_%": 0, "share_of_the_conduction_edge's_spins_on_one_axis_in_r²SCAN_in_%": null, "overall_share_of_the_conduction_edge's_spins_on_one_axis_in_r²SCAN_in_%": null, "valley_splitting_of_the_valence_edge_in_r²SCAN_in_meV": 0}, "structure": {"cell": {"a": 12.209, "b": 6.704, "c": 14.573, "beta": 90.2}, "sites": [["Na", "8f", 0.1266, 0.1345, 0.465], ["Zn", "4e", 0, 0.2315, 0.25], ["Zn", "8f", 0.0075, 0.3122, 0.868], ["Se", "8f", 0.1403, 0.33, 0.0682], ["Se", "8f", 0.1813, 0.1014, 0.7313], ["O", "8f", 0.0301, 0.4009, 0.14], ["O", "8f", 0.0679, 0.2107, 0.9845], ["O", "8f", 0.0982, 0.0879, 0.6368], ["O", "8f", 0.1274, 0.3088, 0.7808], ["O", "8f", 0.1283, 0.0892, 0.2964], ["O", "8f", 0.1752, 0.4515, 0.524]], "relaxed_in": "r²SCAN", "starting_structure": "a measured one from the Crystallography Open Database"}, "notes_on_the_results": {"notes": ["Band gap with the coupling: 4.09 eV, indirect, from the zone-boundary point k = (1, 0, 0) to a point near k = (0, 0.25, 0), against 4.09 eV without it. Here k is in the reciprocal axes of the conventional cell.", "Without the coupling, the valence edge at the zone-boundary point k = (1, 0, 0) has three levels within 270 meV. With it, the second pair of levels there lies 64 meV lower than the first, and the third 270 meV lower. The closest fit to one threefold level has a split-off energy of under 1 meV. That doesn't count as a value, since unrelated levels can fit so small an energy by chance.", "Without the coupling, the conduction edge isn't a threefold level that lies clear of the other bands, so it gets no split-off energy."]}, "run_times": {"this_calculation": ["r²SCAN+SOC single point with band energies (42 atoms, 16 k-points, with a search for the band edges over many further k-points): 68 s on 16 vCPUs (Intel Xeon)."]}}